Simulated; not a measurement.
{"formula": "SrC2", "space_group": "Immm", "property": "effective masses", "method": {"name": "r²SCAN without spin–orbit coupling or phonons, as the bare bands' conductivity masses, averaged over each edge's carriers at 300 K", "program": "The DFT code and BoltzTraP2 26.3.1", "known_error": "In our tests against HSE06 with spin–orbit coupling, r²SCAN's mean masses were 8% off for the electrons of 12 semiconductors and 13% off for the holes of nine, which were mostly too light."}, "notes": ["A carrier's mass is the harmonic mean over directions.", "The distance to the next band is the least at one k-point, among the states within 0.1 eV of the edge.", "Coordinates of k are in the reciprocal axes of the conventional cell.", "The remaining notes are on the crystal's structure and ground state.", "The gap in r²SCAN is typically 20 to 30% too narrow, by our tests."], "values": {"electron_mass_mₑ": 0.69, "electron_masses_by_direction_mₑ": {"along c": 0.42, "along b": 0.87, "along a": 1.2}, "electron_density_of_states_mass_mₑ": 0.81, "effective_density_of_conduction_states_at_300_K_per_cm3": 1.8e+19, "conduction_bottom_at": "Γ", "distance_to_the_next_conduction_band_eV": 1.13, "hole_mass_mₑ": 1.3, "hole_masses_by_direction_mₑ": {"along b": 0.56, "along a": 1.8, "along c": 17}, "hole_density_of_states_mass_mₑ": 3.7, "effective_density_of_valence_states_at_300_K_per_cm3": 1.8e+20, "valence_top_at": "near k = (0, 0.54, 0.02)", "distance_to_the_next_valence_band_eV": 0.91}, "structure": {"cell": {"a": 4.078, "b": 5.068, "c": 5.685}, "sites": [["Sr", "2a", 0, 0, 0], ["C", "4h", 0, 0.1234, 0.5]], "relaxed_in": "r²SCAN", "starting_structure": "a calculated one from the Alexandria database"}, "ground_state": {"method": "r²SCAN", "program": "dft", "energy_above_hull_meV_per_atom": 16, "magnetic_order": "none"}, "notes_on_the_results": {"notes": ["The remaining notes are on the crystal's structure and ground state.", "Another structure of this formula, one from the Materials Project in space group C2/c, lies 9 meV per atom below the crystal."]}, "run_times": {"this_property": ["r²SCAN single point with band energies, 6 runs (3 atoms, 144 k-points): from 4 s (bands at 1 k-point) to 7 s (bands at 320 k-points) on 4 vCPUs (AMD EPYC), summing to 37 s.", "BoltzTraP2, band interpolation and Boltzmann transport (3 atoms, 2 bands, 680 irreducible k-points): 16 s on 4 vCPUs (AMD EPYC).", "Together these used 3.5 vCPU-minutes."]}}